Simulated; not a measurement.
{"formula": "Sc4In2CN", "space_group": "P-3m1", "property": "optical response and colour of a metal", "method": {"name": "r²SCAN", "program": "dft", "known_error": "In our tests on 21 metals, its reflectance near 633 nm missed the measured one by 4 percentage points in the median, but by 19 to 28 in copper, TiN and AuAl₂, and in an earlier test by 38 in VN."}, "notes": ["The spectrum is that of independent particles, without local fields or spin–orbit coupling. The free electrons' damping isn't calculated, but taken as 0.1 eV. The transitions between bands are smeared by 0.1 eV, and their lifetimes, which would smooth peaks and dips, are left out.", "A reflectance is a flat surface's at normal incidence, and the colour is that of its mirror reflection in daylight. They and ε are means over polarisations. The film is free-standing and has that mean ε, and the sunlight is AM1.5G. The sphere is far smaller than the wavelength, and a value for a range is a mean over photon energy.", "The lowest plasmon is taken as the first energy at which ε₁ rises through zero with an ε₂ under 2, or under 5 if that zero is sharp. The strongest peak of energy loss can lie far higher. Over 8 eV ε₁ often grazes zero, so the plasmon can be many eV wide, and another zero could have counted. Its energy hasn't been tested against measurement."], "values": {"unscreened_plasma_energy_of_free_electrons_eV": 4.04, "least_unscreened_plasma_energy_over_polarisations_eV": 0.74, "polarisation_of_plasmon_and_onset": "across c", "lowest_plasmon_eV": 12.71, "interband_onset_eV": null, "reflectance_percent": {"450 nm": 41, "550 nm": 47, "633 nm": 53, "650 nm": 53}, "permittivity_at_633_nm": {"ε1": 0.49, "ε2": 13}, "interband_ε2": {"0.5 eV": 44, "0.75 eV": 25, "1 eV": 21, "1.25 eV": 16, "1.5 eV": 14, "2 eV": 12, "3 eV": 8.4, "5 eV": 8.5}, "colour_CIELAB": {"L*": 75, "a*": 1, "b*": 8, "C*": 8}, "sunlight_absorbed_by_an_opaque_piece_percent": 48, "daylight_through_a_10_nm_film_percent": 37, "width_of_hyperbolic_range_eV": 0.0, "absorption_of_a_small_sphere_in_water_um2_per_um3": {"400 to 700 nm": 21, "700 to 1350 nm": 6.1}, "mean_interband_ε2_from_800_to_2500_nm": 22}, "structure": {"cell": {"a": 3.307, "c": 15.052}, "sites": [["Sc", "2d", "1/3", "2/3", 0.0817], ["Sc", "2d", "1/3", "2/3", 0.4207], ["In", "2d", "1/3", "2/3", 0.7469], ["C", "1a", 0, 0, 0], ["N", "1b", 0, 0, 0.5]], "relaxed_in": "r²SCAN", "starting_structure": "a calculated one from the Open Quantum Materials Database"}, "ground_state": {"method": "r²SCAN", "program": "dft", "energy_above_hull_meV_per_atom": 59, "magnetic_order": "none"}, "notes_on_the_results": {"notes": ["The free electrons' plasma energy is 4.04 eV (4.9 across c and 0.7 along c). The plasmon is given for light polarised across c, where the crystal conducts best. That polarisation's ε₁ first rises through zero at 2.83 eV, but with an ε₂ of 7.0 that is too damped to count as a plasmon. The lowest zero that is sharp, or has little loss, is the plasmon at 12.71 eV.", "Up to 8 eV, the mean ε₂ of the transitions between bands has local peaks of 45 at 0.5 eV, 11 at 4.4 eV and 7.5 at 6.4 eV. For light polarised across c, the ε₂ of the transitions between bands is already over 1 at 0.3 eV, the lowest energy that is looked at, so no onset is given. A clear window, in which it stays under 1 just above the plasmon, is looked for only where the plasmon lies under 5 eV.", "At 633 nm, by axis, ε is −6.2 + 13i across c and 14 + 13i along c. Depending on the polarisation, it reflects 58% across c and 43% along c, a contrast of 16 points by the unrounded values.", "The absorption of a small sphere of it in water has no strong, clear peak between 0.5 and 5 eV, but rises to 56 μm² per μm³ by 5 eV. The sphere's plasmon needs ε₁ near −3.5 and a small ε₂.", "From 0.3 eV, the lowest energy that is looked at, to 2.83 eV, ε₁ is negative for one polarisation and positive for another, and that is the widest of several such stretches. But to count as hyperbolic it has to be larger in size than ε₂ in both, and no such range is 0.05 eV wide. Within that stretch it comes nearest at 0.36 eV, where ε is −114 + 84i across c and 24 + 25i along c."]}, "run_times": {"this_property": ["r²SCAN single point with independent-particle optics (8 atoms, 441 k-points, 105 bands, k·p interpolation between the k-points): 69 s on 4 vCPUs (AMD EPYC)."]}}